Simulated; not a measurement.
{"formula": "CuCoCrF6", "space_group": "P-31c", "property": "magnetic ordering temperature, exchange couplings and magnons", "method": {"name": "r²SCAN+U (U = 2.3 eV on Co and 1 eV on Cr) fit to collinear orders' energies, with a classical Monte Carlo", "program": "The DFT code and UppASD 6.0.2", "known_error": "On oxides and fluorides with a U it was mostly too low, and came within a quarter of the measured ordering temperature for 7 of 9 in our first test but only 1 of 11 in a second, where it gave 0.1 to 2 times the measured one, and it was far too high for a ferromagnetic iodide."}, "notes": ["These values belong to the calculated collinear order, which may well not be the real one, and another order would have others.", "The couplings are from the energies of collinear orders, with the relaxed crystal held. 15 runs were made, in cells of up to 36 atoms. The k-meshes have 54 to 144 points.", "The Curie–Weiss temperature is much rougher than an ordering temperature, and can have the wrong sign where couplings compete.", "With the same couplings, quantum spins S would have mean-field and Curie–Weiss temperatures (S + 1)/S times as large as these classical ones.", "With a U the couplings and magnons may still be too strong. Classical spins order too low, which can hide that in the temperature.", "The remaining notes are on the crystal's structure and ground state.", "In our tests on five chlorides and bromides, the gap in r²SCAN with a U was up to 1.5 eV too narrow. We have tested no fluoride, whose gap may be several eV too narrow.", "r²SCAN+U can choose the wrong magnetic order, or give one to a crystal that really has none."], "caution": "Some of these results are doubtful; see the notes after them.", "structure": {"cell": {"a": 5.225, "c": 9.051}, "sites": [["Cu", "2b", 0, 0, 0], ["Co", "2c", "1/3", "2/3", 0.25], ["Cr", "2d", "2/3", "1/3", 0.25], ["F", "12i", 0.017, 0.3584, 0.6353]], "relaxed_in": "r²SCAN+U (U = 2.3 eV on Co and 1 eV on Cr)", "starting_structure": "a calculated one from the Alexandria database"}, "values": {"curie_temperature_K": null}, "ground_state": {"method": "r²SCAN+U", "program": "dft", "energy_above_hull_meV_per_atom": 111, "magnetic_order": "ferromagnetic", "kind_of_order_is_decided_in_this_method": false}, "notes_on_the_results": {"notes": ["The fit is too poor for any of the figures below to be given as a value. Such a misfit comes from couplings of more than two spins, from orbitals that are filled differently in different orders, or from longer couplings than could be fitted.", "They are fitted to E = −Σ J e·e over pairs of unit vectors, so a positive J favours parallel spins. There are 7 couplings, out to 6.0 Å, which take in those of longer bonds. Of the couplings, 5 are too small to tell from none, and taken as none. The fit misses the energies by 0.31 meV per spin, where those energies span 3.0 meV per spin. The spins are Co 3.0 and Cr 3.0 μB, by the orders' net moments.", "The chief couplings in meV, each with the first atom's number of such neighbours: Co–Cr +0.62 (3 at 3.02 Å); Cr–Cr +0.27 (6 at 5.44 Å).", "All of one atom's couplings add up to: Co +1.85, Cr +3.50 meV.", "In the model this order is stable against every small turn, so no spiral, canting or other order lies lower.", "In a classical Monte Carlo (UppASD) it orders at 7.9 K, against 11 K in mean field. The Curie–Weiss temperature is +10 K for these classical spins.", "Magnons, by UppASD's linear spin-wave theory without anisotropy: their band is 4.0 meV wide, and the stiffness D of ħω = Dq² is 4.5 meV Å², the geometric mean of three principal values that run from 4.1 to 5.6. That is an exchange stiffness A of 0.10 pJ/m.", "The remaining notes are on the crystal's structure and ground state.", "The magnetic order is undecided, since the lowest states are too close to rank with confidence.", "The gap depends on the order: in r²SCAN+U and on the same k-points, another state, with opposed spins and no net moment, has a gap that is 0.09 eV wider."]}, "run_times": {"this_property": ["r²SCAN+U single point, 6 runs (18 atoms, 144 k-points, spin-polarised): 25 to 49 s each on 4 vCPUs (AMD EPYC), summing to 3.6 min.", "r²SCAN+U single point, 9 runs (36 atoms, 54 k-points, spin-polarised): 29 to 48 s each on 16 vCPUs (AMD EPYC), summing to 5.1 min.", "UppASD, classical Heisenberg Monte Carlo temperature scan with the model's ground state and spin waves (4 spins and 12 couplings per cell, supercells of some thousands of spins): 23 s on 16 vCPUs (AMD EPYC).", "Together these used 1.7 vCPU-hours."]}}